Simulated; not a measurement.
{"series": "Mo(CO)(NO)*, on the clean faces of conductors", "what_changes": "the face", "about": "These values are gathered from the members' own records, and the series may have further members that aren't given here. A pair of members is compared in the methods that have both. The methods disagree on it if two put it in opposite orders, each by more than any stated margin, and it's otherwise too close to tell if one is within that margin. Signs are counted likewise. A percentage is null where the mean size is within the margin. Agreement between methods doesn't show that they're right.", "quantities": [{"quantity": "the energy of Mo(solid) + CH4(g) + 2 H2O(g) + NH3(g) → Mo(CO)(NO)* + 5.5 H2(g), in eV", "methods_and_checks": ["Plane-wave PAW DFT. rev-vdW-DF2 made the structures and vibrations, from starts that learned potentials proposed, and r²SCAN+rVV10, optB88-vdW and RPBE are single points on those structures. optB88-vdW is close kin to rev-vdW-DF2, so their agreement shows little, and RPBE has no dispersion, so it binds large fragments too weakly. A star marks what is adsorbed. Each fragment is alone in its cell on a clean face, where a film that grows is crowded and rough. Energies are electronic, with no zero-point energy unless they say so. Against 9 binding energies of H, O and small molecules on Ru, Rh and Ir, derived from measurements, the mean absolute error was 0.33 eV (29% of the mean size) in rev-vdW-DF2, 0.49 (43%) in r²SCAN+rVV10, 0.33 (29%) in optB88-vdW and 0.29 (25%) in RPBE. In rev-vdW-DF2, all of them were too strong. RPBE's error is mostly that of NH₃ and two alkanes, which it binds too weakly or not at all. In rev-vdW-DF2, 7 differences between them of over 0.2 eV (0.61 on average) were 25% off, and 100% had the right sign. So rev-vdW-DF2 missed our pass mark (0.2 eV and 25%, with differences under 50% off and 85% right in sign). Trends between faces are barely tested. No measured case had a halogen, a precursor or a large ligand, or was on Mo or a compound. In all 26 whole reactions that were checked against tabulated enthalpies (of metal halides, carbonyls and RuO₄), all four methods put the way from the gaseous precursor to the film too far uphill, by a mean 1.6 to 1.9 eV a molecule (47% to 57% of the mean size). Their spread doesn't show this error, and how it's shared among the steps is unknown."], "members": [{"member": "Mo(110)", "rev-vdW-DF2": 1.64, "r²SCAN+rVV10": 1.91, "optB88-vdW": 1.46, "RPBE": 2.88}, {"member": "Mo(111)", "note": "In DFT 2 of its 5 starts didn't stay whole, and the lowest of those became MoN(CO)* + O*, so this minimum may be a high and short-lived one, whose energy is no guide to how strongly the face binds it.", "rev-vdW-DF2": 1.62, "r²SCAN+rVV10": 1.86, "optB88-vdW": 1.48, "RPBE": 2.73}, {"member": "Mo(321)", "note": "In DFT 1 of its 5 starts didn't stay whole, and the lowest of those became MoN(CO)* + O*, so this minimum may be a high and short-lived one, whose energy is no guide to how strongly the face binds it.", "rev-vdW-DF2": 1.04, "r²SCAN+rVV10": 1.25, "optB88-vdW": 0.92, "RPBE": 2.19}], "agreement": {"margin": 0.05, "all methods but RPBE": {"on_each_member's_sign": {"agree": 3, "disagree": 0}, "on_each_pair's_order": {"agree": 2, "disagree": 0, "too_close_to_tell": 1}}, "all methods": {"on_each_member's_sign": {"agree": 3, "disagree": 0}, "on_each_pair's_order": {"agree": 2, "disagree": 0, "too_close_to_tell": 1}}, "r²SCAN+rVV10 against rev-vdW-DF2": {"on_each_member's_sign": {"agree": 3, "disagree": 0}, "on_each_pair's_order": {"agree": 2, "disagree": 0, "too_close_to_tell": 1}, "mean_difference": 0.24, "mean_absolute_difference_as_percent_of_the_mean_size": 16.7, "mean_absolute_difference_in_changes_between_members_as_percent_of_their_mean_size": 10.0}, "optB88-vdW against rev-vdW-DF2": {"on_each_member's_sign": {"agree": 3, "disagree": 0}, "on_each_pair's_order": {"agree": 2, "disagree": 0, "too_close_to_tell": 1}, "mean_difference": -0.147, "mean_absolute_difference_as_percent_of_the_mean_size": 10.2, "mean_absolute_difference_in_changes_between_members_as_percent_of_their_mean_size": 10.0}, "RPBE against rev-vdW-DF2": {"on_each_member's_sign": {"agree": 3, "disagree": 0}, "on_each_pair's_order": {"agree": 2, "disagree": 0, "too_close_to_tell": 1}, "mean_difference": 1.17, "mean_absolute_difference_as_percent_of_the_mean_size": 81.4, "mean_absolute_difference_in_changes_between_members_as_percent_of_their_mean_size": 21.7}}}]}